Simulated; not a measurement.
{"film": "amorphous In–Ga–Zn oxide (In:Ga:Zn = 1:3:6)", "defect": "an oxygen vacancy", "method": "Plane-wave PAW DFT in VASP 6.6.1, with the potentials In_d, Ga_d_GW, Zn, O and H, at 450 eV, in a periodic amorphous cell of about 72 metal atoms, made self-consistent at the one k-point (¼, ¼, ¼). Each run begins with a rough one in PBEsol, which in a charged cell gives a BRMIX warning, as it starts from neutral atoms. Every run is a single point at a structure that r²SCAN relaxed in our DFT code, in a cell that a learned potential had quenched. A defect's structure is a minimum from a search about one site. It needn't be the lowest there, nor its charge the stable one. The cell has one defect for about 100 O, and a uniform background cancels any charge. Its O are matched to the perfect film's by the least movement, which also names any vacant site, and a distance from the defect is from the nearest of that site and its H. The O K edge is the absorption of X-rays by one O's 1s electron, in the dipole approximation, as the mean of three polarisations. The cell is made self-consistent, without spin, with a whole 1s electron or half of one taken from that O and from the cell, in the meta-GGA r²SCAN or LAK. With that density held, the empty levels are found at four special k-points. A line's energy is its level, plus the cost in total energy of the whole hole in the same functional, plus one constant for each method, which puts crystalline ZnO's highest peak at 537.6 eV, the median of seven published spectra, which span 1.1 eV. Lines are Gaussians, 1 eV wide at half height, and there are no vibrations or excitations of a second electron. Everything is for 528 to 548 eV. The edge is where the cross-section first reaches 0.25 Mb, the mean energy is weighted by it, and a peak is a maximum that stands out by 3% of the highest. An initial-state shift is the depth of r²SCAN's 1s level with no hole, less the mean in the perfect cell. For that, the levels of the half of the atoms that lie furthest from the defect are aligned with the perfect cell's. The O is the hydroxyl's, or at a vacancy the one within 4 Å whose level the vacancy changes most, up or down. It's compared with the O at the same site of the perfect film. A film's spectrum would be the mean over all its O. The initial-state shifts aren't corrected for the charged defect's periodic images or background. In, Ga and Zn count as bonded to O within 2.65, 2.35 and 2.5 Å, and to H within 2.45, 2.2 and 2.25, and H to O within 1.3.", "film's_making": "The film is modelled by 8 cubic, periodic and stoichiometric cells of 154 atoms, with no surface and no hydrogen of their own. A learned potential cooled each from a melt, at 10 K/ps from 1,900 to 700 K, at no pressure. r²SCAN relaxed the cells to zero pressure, though a cube keeps a shear stress of about 1 GPa, and aged them: it put a vacancy (neutral, and +2) or a proton at each O, or a hydride beside each metal atom, relaxed, undid that and relaxed again, and kept any form that was over 0.04 eV lower with no O–O or metal–metal bond. A wider search can still find lower ones. A sputtered or ALD film isn't made so, and its structure may differ.", "known_errors": "At three sites in r²SCAN with a whole hole, a 3×3×3 mesh in place of the four k-points changed the cross-section by 1% on average, and moved the edge and peaks by at most 0.1 eV, though a faint peak can come or go. No larger cell was tried, and no second code has repeated a spectrum.", "lab_check": "Six measured peaks of crystalline β-Ga₂O₃, In₂O₃ and Mg(OH)₂ were compared with our nearest ones. On the scale that we had fixed beforehand, from the highest peaks of ZnO and MgO, r²SCAN's with a whole hole were 1.0 eV off on average, or 30% of the peaks' spacing, which misses our bar of 15%. That matched different peaks of MgO, so after seeing the spectra we set the scale here on ZnO alone. On it the miss is 0.5 eV (15%) with a whole hole in either functional, which is no fresh test. Half a hole does as well on the oxides, but gives no separate first peak in the hydroxide. The heights weren't checked, and we found no measured spectrum of a film like these or of a defect.", "series": "O K edges: oxygen vacancies in amorphous In–Ga–Zn oxide (In:Ga:Zn = 1:3:6)", "cell": {"name": "cell 2, site 146", "atoms_with_no_defect": "In7 Ga21 Zn42 O84", "side_Å": 12.38, "film's_density_g/cm³": 5.44}, "charge": "+2", "metals_about_the_vacant_site_in_the_perfect_film": "GaZn3", "atoms_within_4_Å_of_the_defect_or_described_below,_by_their_numbers_in_this_cell,_xyz_in_Å": "the vacant site: 0.00 0.00 0.00; O 141: 0.56 -1.05 1.51; Zn 53: 1.13 -1.70 -0.25; O 116: -0.12 1.88 1.46; O 104: -0.68 -2.06 -0.98; Zn 39: -2.19 -0.89 -0.38; Ga 8: 0.83 0.58 2.28; O 72: 2.43 -0.32 -0.92; O 134: -2.56 1.10 -0.46; Ga 13: -1.60 2.32 0.47; Zn 42: 0.91 2.53 -1.67; Ga 22: 3.09 1.05 0.22; O 110: -2.40 -1.66 1.51; Zn 64: -0.49 -2.34 2.36; O 99: 2.65 0.69 1.98; O 100: 1.10 1.24 -3.01; O 94: -0.44 3.42 -0.62; O 128: 2.45 2.70 -0.28; Ga 10: -0.97 -2.09 -2.85; Ga 20: 2.59 0.23 -2.73; O 103: -2.79 1.23 2.54", "about_this_form": ["This form is a minimum in r²SCAN, but not in HSE06. Relaxing it in HSE06 in our DFT code led to another structure, with a move of 1.2 Å and a formation energy about 0.3 eV lower. All values here, HSE06's included, are at r²SCAN's structure.", "The film doesn't go back once this defect is undone, so its changes include a lasting rearrangement."], "O": "atom 110", "is": "the most changed O within 4 Å", "neighbours_(and_how_many_O_each_metal_has)": "Ga at 1.83 Å (4 O), Zn at 2.05 Å (4 O), Zn at 2.20 Å (4 O), In at 2.24 Å (5 O)", "from_the_defect_Å": 3.28, "in_the_perfect_film": "Ga at 1.80 Å (4 O), Zn at 1.96 Å (5 O), In at 2.14 Å (5 O)", "moved_from_there_Å": 0.4, "initial-state_shift_in_r²SCAN_eV": 0.27, "of_which_the_change_from_the_perfect_film_eV": 0.7, "absorption_in_the_perfect_film": {"cross-section_in_Mb_at_every_0.5_eV_from_528_eV": {"r²SCAN, whole hole": "0.00 0.00 0.00 0.00 0.00 0.01 0.04 0.12 0.27 0.50 0.72 0.82 0.76 0.68 0.73 0.83 0.77 0.69 0.75 0.82 0.95 1.04 0.93 0.81 0.74 0.61 0.53 0.47 0.40 0.34 0.30 0.27 0.25 0.25 0.24 0.23 0.26 0.28 0.26 0.27 0.30", "r²SCAN, half a hole": "0.00 0.00 0.00 0.00 0.01 0.04 0.08 0.16 0.29 0.45 0.60 0.68 0.72 0.74 0.82 0.84 0.75 0.75 0.79 0.90 1.11 1.19 1.16 1.15 1.02 0.89 0.79 0.65 0.53 0.45 0.38 0.34 0.33 0.30 0.27 0.30 0.32 0.31 0.30 0.32 0.33", "LAK, whole hole": "0.00 0.00 0.00 0.00 0.00 0.02 0.05 0.13 0.29 0.51 0.71 0.78 0.72 0.66 0.74 0.82 0.73 0.68 0.75 0.80 0.91 1.00 0.90 0.79 0.71 0.58 0.51 0.46 0.39 0.33 0.30 0.27 0.25 0.25 0.24 0.23 0.25 0.26 0.25 0.26 0.29"}, "peaks_in_eV_(and_Mb)": {"r²SCAN, whole hole": "533.5 (0.82), 535.5 (0.84), 538.4 (1.04)", "r²SCAN, half a hole": "535.3 (0.85), 538.4 (1.19)", "LAK, whole hole": "533.4 (0.78), 535.4 (0.82), 538.4 (1.00)"}, "edge_eV": {"r²SCAN, whole hole": 531.95, "r²SCAN, half a hole": 531.87, "LAK, whole hole": 531.89}, "mean_energy_eV": {"r²SCAN, whole hole": 538.35, "r²SCAN, half a hole": 538.71, "LAK, whole hole": 538.32}}, "absorption_with_the_defect": {"cross-section_in_Mb_at_every_0.5_eV_from_528_eV": {"r²SCAN, whole hole": "0.00 0.00 0.00 0.00 0.00 0.00 0.02 0.07 0.21 0.51 0.84 0.97 0.93 0.82 0.75 0.79 0.89 0.93 0.88 0.80 0.79 0.80 0.77 0.70 0.64 0.60 0.56 0.48 0.38 0.30 0.29 0.29 0.29 0.27 0.26 0.25 0.26 0.28 0.33 0.36 0.35", "r²SCAN, half a hole": "0.00 0.00 0.00 0.00 0.00 0.02 0.05 0.12 0.28 0.51 0.73 0.87 0.86 0.80 0.79 0.87 0.98 1.05 1.03 0.99 0.99 1.00 0.97 0.92 0.89 0.86 0.77 0.63 0.48 0.42 0.40 0.38 0.34 0.33 0.31 0.30 0.30 0.34 0.39 0.40 0.38", "LAK, whole hole": "0.00 0.00 0.00 0.00 0.00 0.00 0.02 0.08 0.24 0.56 0.84 0.92 0.88 0.80 0.74 0.79 0.87 0.91 0.86 0.78 0.76 0.76 0.72 0.66 0.62 0.58 0.54 0.47 0.37 0.29 0.28 0.29 0.28 0.26 0.25 0.25 0.25 0.27 0.32 0.36 0.35"}, "peaks_in_eV_(and_Mb)": {"r²SCAN, whole hole": "533.6 (0.98), 536.5 (0.93)", "r²SCAN, half a hole": "533.7 (0.87), 536.5 (1.05)", "LAK, whole hole": "533.5 (0.92), 536.5 (0.91)"}, "edge_eV": {"r²SCAN, whole hole": 532.09, "r²SCAN, half a hole": 531.94, "LAK, whole hole": 532.01}, "mean_energy_eV": {"r²SCAN, whole hole": 538.31, "r²SCAN, half a hole": 538.61, "LAK, whole hole": 538.27}}, "change_from_the_perfect_film_eV": {"edge": {"r²SCAN, whole hole": 0.15, "r²SCAN, half a hole": 0.06, "LAK, whole hole": 0.12}, "mean energy": {"r²SCAN, whole hole": -0.04, "r²SCAN, half a hole": -0.1, "LAK, whole hole": -0.05}}, "run_times": ["r²SCAN ground state, with core levels and field gradients, in VASP, 2 runs (153 to 154 atoms): 354 to 357 s each on 16 vCPUs (Intel Xeon).", "r²SCAN single point with a core hole, and its absorption at that density, in VASP, 2 runs (153 to 154 atoms): 1,448 to 2,084 s each on 16 vCPUs (AMD EPYC, Intel Xeon).", "r²SCAN single point with half a core hole, and its absorption at that density, in VASP, 2 runs (153 to 154 atoms): 1,282 to 1,558 s each on 16 vCPUs (AMD EPYC, Intel Xeon).", "LAK single point with a core hole, and its absorption at that density, in VASP, 2 runs (153 to 154 atoms): 1,337 to 1,884 s each on 16 vCPUs (AMD EPYC, Intel Xeon).", "LAK ground state, with core levels and field gradients, in VASP, 2 runs (153 to 154 atoms): 559 to 586 s each on 16 vCPUs (AMD EPYC)."]}